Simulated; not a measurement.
{"material": "amorphous Ta₀.₉Al₀.₁O₂.₄ on Si", "family": "amorphous insulators on silicon, germanium and other cubic channels", "design": {"channel": "Si", "host": "Ta", "guest": "Al", "share": 0.1, "nitrogen": 0}, "what": "one periodic stack of amorphous Ta₀.₉Al₀.₁O₂.₄ and Si(001), with two interfaces", "formula": "Al3Ta29O93Si88", "method": "A stack is periodic, with two abrupt interfaces on Si(001), and has no native oxide, interlayer, hydrogen or fixed charge. The insulator has just enough extra anions to take the electrons of the faces' cut bonds. The insulator was melted and quenched between the faces by the learned potential PET-MAD, with every mass set to 25 u, under restraints that keep the channel whole, its back bonds free of anions, the anions apart and the film unpolarised. Then r²SCAN relaxed it for up to about eight steps at one k-point, with the channel's inner planes held, and lined up the two sides by the potentials at their atoms. The insulator's edges are medians over 6 cells of the glass alone, which PET-MAD quenched and r²SCAN relaxed. They are from PBE0 with 1/ε∞ of exact exchange, in one snapshot of PET-MAD's zero-point and 300 K vibrations. The channel's edges are HSE06's at r²SCAN's lattice, with the valence edge raised as spin–orbit coupling raises r²SCAN's. The code is our DFT code, but for the channel's lattice and spin–orbit shift and the glass's ε∞, which are VASP's.", "check_against_measurements": {"summary": "This method failed its check, against internal photoemission from one group on 12 channels and photoemission from seven groups on silicon. Between channels, a change in the insulator's conduction edge over the channel's valence edge was 0.68 eV off (root mean square), where 0.5 was allowed and predicting no change gives 0.70. A change of insulator was 0.69 eV off for electrons, against 0.64, and 0.87 for holes, against 0.92. Without silica, both were about twice as far off as predicting no change. Against internal photoemission, the conduction edges of insulators other than silica lay 0.5 eV too low on silicon, on average, and 0.5 eV too high on germanium. Barriers for holes were 0.7 eV too high on average, and Al₂O₃'s and HfO₂'s on silicon 0.9 to 2.3 eV too high. Nine of the alloy channels weren't compared, SiGe among them. The channel's gap, which the barrier for electrons subtracts, is unchecked, as are the density, the permittivity and the bonds.", "properties": {}}, "caveats": ["The potential feels no long-range field, and it sets where the ions near the interface end up, and so the interface's dipole. Melting eight pairs again in r²SCAN moved their mean barriers by up to 0.7 eV, and the standard errors leave that out.", "A stack has a gap if r²SCAN gives it over 0.3 eV at its one k-point. The others are averaged in, and the mean is unsound if they are the majority.", "By our own rule, a cell is partly crystallised if its cations' strongest Bragg peak is over half a perfect crystal's. Glassy ones have 0.15 to 0.4 of it, and some lie between.", "The hybrid's gaps of these glasses can miss those of real films by about 2 eV either way. Silica's is 9.9 eV against a measured 8.9 (Afanas'ev and Stesmans, 2000)."], "against_photoemission": "This very pair wasn't compared. In the check's Ta₂O₅ on Si, the barrier for holes is 0.53 eV above one group's measured value. This design may miss by another amount.", "this_stack": {"electron_barrier_ev": 0.947, "hole_barrier_ev": 3.685, "r2scan_gap_at_one_k_point_ev": 1.17}, "mean_of_all_stacks": {"electron_barrier_ev": 0.734, "hole_barrier_ev": 3.897, "percent_with_a_gap": 90.0}, "partly_crystallised": false, "strongest_bragg_peak_of_the_cations": 0.288, "mean_atom_of_the_channel_faces": {"bonds_to_insulator_anions": 2.0, "bonds_to_insulator_cations": 0.0, "bonds_along_the_face": 0.0, "share_with_under_four_bonds": 0.0}, "largest_force_left_ev_angstrom": 0.058, "quench_ps": 13.8, "structure_from_learned_potential": {"lattice_angstrom": [[10.88, 0.0, 0.0], [0.0, 10.88, 0.0], [0.0, 0.0, 30.516]], "sites_fractional": [["Si", 0.9732, 0.9845, 0.4335], ["Si", 0.2685, 0.2821, 0.4458], ["Si", 0.0072, 0.5197, 0.4496], ["Si", 0.2236, 0.7204, 0.4499], ["Si", 0.5214, 0.0252, 0.446], ["Si", 0.7242, 0.2353, 0.4437], ["Si", 0.4874, 0.4756, 0.4491], ["Si", 0.761, 0.8009, 0.4532], ["Si", 0.1177, 0.381, 0.4026], ["Si", 0.3689, 0.1268, 0.4041], ["Si", 0.1256, 0.8659, 0.4013], ["Si", 0.3773, 0.6242, 0.4061], ["Si", 0.6194, 0.3748, 0.3996], ["Si", 0.8615, 0.1292, 0.3957], ["Si", 0.6223, 0.8824, 0.4008], ["Si", 0.8612, 0.6323, 0.4087], ["Si", 0.0, 0.2515, 0.3566], ["Si", 0.2489, 0.998, 0.3583], ["Si", 0.9935, 0.7436, 0.3582], ["Si", 0.2506, 0.5018, 0.3581], ["Si", 0.495, 0.2472, 0.3565], ["Si", 0.7449, 0.998, 0.3536], ["Si", 0.4983, 0.7488, 0.3589], ["Si", 0.749, 0.5036, 0.3589], ["Si", 0.125, 0.125, 0.312], ["Si", 0.375, 0.375, 0.312], ["Si", 0.125, 0.625, 0.312], ["Si", 0.375, 0.875, 0.312], ["Si", 0.625, 0.125, 0.312], ["Si", 0.875, 0.375, 0.312], ["Si", 0.625, 0.625, 0.312], ["Si", 0.875, 0.875, 0.312], ["Si", 0.0, 0.0, 0.2674], ["Si", 0.25, 0.25, 0.2674], ["Si", 0.0, 0.5, 0.2674], ["Si", 0.25, 0.75, 0.2674], ["Si", 0.5, 0.0, 0.2674], ["Si", 0.75, 0.25, 0.2674], ["Si", 0.5, 0.5, 0.2674], ["Si", 0.75, 0.75, 0.2674], ["Si", 0.125, 0.375, 0.2228], ["Si", 0.375, 0.125, 0.2228], ["Si", 0.125, 0.875, 0.2228], ["Si", 0.375, 0.625, 0.2228], ["Si", 0.625, 0.375, 0.2228], ["Si", 0.875, 0.125, 0.2228], ["Si", 0.625, 0.875, 0.2228], ["Si", 0.875, 0.625, 0.2228], ["Si", 0.0, 0.25, 0.1783], ["Si", 0.25, 0.0, 0.1783], ["Si", 0.0, 0.75, 0.1783], ["Si", 0.25, 0.5, 0.1783], ["Si", 0.5, 0.25, 0.1783], ["Si", 0.75, 0.0, 0.1783], ["Si", 0.5, 0.75, 0.1783], ["Si", 0.75, 0.5, 0.1783], ["Si", 0.125, 0.125, 0.1337], ["Si", 0.375, 0.375, 0.1337], ["Si", 0.125, 0.625, 0.1337], ["Si", 0.375, 0.875, 0.1337], ["Si", 0.625, 0.125, 0.1337], ["Si", 0.875, 0.375, 0.1337], ["Si", 0.625, 0.625, 0.1337], ["Si", 0.875, 0.875, 0.1337], ["Si", 0.0004, 0.9957, 0.089], ["Si", 0.2634, 0.2406, 0.089], ["Si", 0.0061, 0.4908, 0.0896], ["Si", 0.2536, 0.7495, 0.0897], ["Si", 0.5061, 0.9916, 0.0878], ["Si", 0.7561, 0.245, 0.0876], ["Si", 0.5008, 0.4956, 0.0892], ["Si", 0.7531, 0.751, 0.0889], ["Si", 0.1419, 0.3682, 0.0462], ["Si", 0.3826, 0.11, 0.0415], ["Si", 0.123, 0.8672, 0.0456], ["Si", 0.3805, 0.6269, 0.0457], ["Si", 0.6217, 0.3648, 0.0448], ["Si", 0.8839, 0.1179, 0.0413], ["Si", 0.6353, 0.8736, 0.0404], ["Si", 0.8776, 0.6183, 0.0479], ["Si", 0.044, 0.2201, 0.0029], ["Si", 0.2317, 0.9992, 0.9996], ["Si", 0.0243, 0.7136, 0.0033], ["Si", 0.2414, 0.5181, 0.0021], ["Si", 0.5296, 0.216, 0.9975], ["Si", 0.7458, 0.0131, 0.9927], ["Si", 0.5283, 0.7216, 0.9999], ["Si", 0.7303, 0.514, 0.0064], ["O", 0.1171, 0.6193, 0.4591], ["O", 0.3764, 0.0474, 0.7138], ["O", 0.2747, 0.9141, 0.9585], ["O", 0.9517, 0.7063, 0.8631], ["O", 0.5939, 0.5922, 0.6071], ["O", 0.7135, 0.619, 0.8217], ["O", 0.0003, 0.2991, 0.9606], ["Ta", 0.8507, 0.7373, 0.81], ["O", 0.8509, 0.9787, 0.6858], ["O", 0.3944, 0.5727, 0.561], ["O", 0.5461, 0.9217, 0.874], ["O", 0.7194, 0.0928, 0.8201], ["Ta", 0.1353, 0.7776, 0.7489], ["Ta", 0.1614, 0.9754, 0.8515], ["O", 0.1147, 0.3906, 0.8138], ["O", 0.252, 0.8559, 0.6047], ["O", 0.4023, 0.5076, 0.8029], ["Ta", 0.5947, 0.3072, 0.723], ["O", 0.5363, 0.2962, 0.6671], ["O", 0.5873, 0.4799, 0.7397], ["O", 0.7409, 0.4517, 0.5537], ["O", 0.1282, 0.6118, 0.9902], ["Ta", 0.3366, 0.9495, 0.667], ["O", 0.4782, 0.7686, 0.952], ["O", 0.2348, 0.1656, 0.774], ["O", 0.7098, 0.8285, 0.7821], ["O", 0.9496, 0.2304, 0.5351], ["O", 0.7663, 0.2863, 0.7159], ["O", 0.7587, 0.4319, 0.8788], ["O", 0.6258, 0.6106, 0.9884], ["Ta", 0.0165, 0.568, 0.6093], ["Ta", 0.6348, 0.9427, 0.8205], ["Ta", 0.3464, 0.6746, 0.8332], ["O", 0.7112, 0.1421, 0.646], ["Ta", 0.0673, 0.5429, 0.8355], ["O", 0.4441, 0.175, 0.83], ["O", 0.2679, 0.749, 0.501], ["Ta", 0.5649, 0.1739, 0.6158], ["O", 0.2533, 0.8414, 0.7079], ["O", 0.4552, 0.8111, 0.5613], ["O", 0.0232, 0.7924, 0.6941], ["O", 0.3902, 0.7146, 0.7732], ["Ta", 0.3063, 0.7139, 0.5593], ["O", 0.0343, 0.9191, 0.8892], ["Ta", 0.8577, 0.1543, 0.6894], ["O", 0.6238, 0.1301, 0.4583], ["Ta", 0.8963, 0.3804, 0.9202], ["O", 0.4756, 0.8542, 0.65], ["O", 0.4342, 0.3055, 0.7633], ["O", 0.9738, 0.9246, 0.6109], ["Ta", 0.407, 0.8893, 0.9148], ["O", 0.8807, 0.8914, 0.4601], ["Ta", 0.4465, 0.578, 0.7365], ["O", 0.5774, 0.1447, 0.7437], ["Ta", 0.1612, 0.464, 0.6956], ["O", 0.8011, 0.4549, 0.9645], ["O", 0.9699, 0.8062, 0.7737], ["Ta", 0.8851, 0.8283, 0.9083], ["O", 0.501, 0.6844, 0.8614], ["O", 0.9623, 0.2188, 0.6493], ["O", 0.9651, 0.7576, 0.9573], ["O", 0.1333, 0.9832, 0.5365], ["Al", 0.3533, 0.4593, 0.9055], ["O", 0.2618, 0.5569, 0.8716], ["O", 0.2156, 0.2445, 0.4948], ["O", 0.4834, 0.9693, 0.7914], ["Ta", 0.5909, 0.9019, 0.5428], ["Ta", 0.654, 0.5849, 0.8759], ["O", 0.7463, 0.7487, 0.6751], ["Ta", 0.0904, 0.149, 0.5193], ["O", 0.548, 0.5067, 0.497], ["O", 0.6941, 0.8097, 0.5019], ["O", 0.676, 0.8378, 0.5951], ["O", 0.6515, 0.1302, 0.9857], ["O", 0.7435, 0.6927, 0.9104], ["Ta", 0.1291, 0.9824, 0.5994], ["O", 0.9623, 0.4714, 0.4964], ["O", 0.3359, 0.4823, 0.7041], ["O", 0.1374, 0.1117, 0.9852], ["O", 0.5104, 0.4659, 0.8826], ["Ta", 0.4504, 0.168, 0.8992], ["O", 0.5138, 0.6656, 0.6918], ["O", 0.1685, 0.6733, 0.8091], ["O", 0.2952, 0.8173, 0.8697], ["O", 0.9733, 0.4136, 0.5848], ["O", 0.9059, 0.694, 0.61], ["Al", 0.0605, 0.2917, 0.6123], ["O", 0.1852, 0.0369, 0.6543], ["O", 0.3108, 0.4763, 0.9586], ["O", 0.0162, 0.5459, 0.6692], ["O", 0.1047, 0.3453, 0.731], ["O", 0.6032, 0.0631, 0.5659], ["Ta", 0.0704, 0.2315, 0.7826], ["O", 0.1833, 0.9048, 0.7958], ["Ta", 0.4669, 0.3561, 0.8261], ["O", 0.9374, 0.5726, 0.798], ["O", 0.7723, 0.3057, 0.4854], ["O", 0.6341, 0.3483, 0.8115], ["O", 0.1324, 0.1669, 0.5847], ["O", 0.8582, 0.2268, 0.8951], ["Ta", 0.7608, 0.2527, 0.8427], ["O", 0.0121, 0.4785, 0.8922], ["O", 0.0403, 0.0811, 0.4663], ["O", 0.5335, 0.3216, 0.5789], ["Ta", 0.6033, 0.738, 0.6407], ["O", 0.469, 0.036, 0.9405], ["O", 0.3479, 0.3145, 0.8789], ["Ta", 0.5751, 0.4783, 0.5588], ["O", 0.3035, 0.0442, 0.8813], ["O", 0.4609, 0.2667, 0.9534], ["Al", 0.8659, 0.3726, 0.5259], ["O", 0.7949, 0.8716, 0.8539], ["O", 0.8002, 0.9463, 0.9481], ["Ta", 0.8968, 0.8298, 0.6584], ["O", 0.0794, 0.1161, 0.8333], ["O", 0.3763, 0.3784, 0.4595], ["O", 0.4924, 0.9579, 0.4923], ["O", 0.1665, 0.3893, 0.6387], ["O", 0.1556, 0.6143, 0.7311], ["O", 0.6077, 0.2114, 0.8853], ["O", 0.4281, 0.085, 0.6306], ["Ta", 0.4102, 0.1202, 0.7684], ["O", 0.1578, 0.6378, 0.5845], ["O", 0.8988, 0.2769, 0.809], ["O", 0.9695, 0.1485, 0.7397]]}, "structure_after_r2scan": {"lattice_angstrom": [[10.88, 0.0, 0.0], [0.0, 10.88, 0.0], [0.0, 0.0, 30.516]], "sites_fractional": [["Si", 0.9701, 0.9901, 0.4367], ["Si", 0.272, 0.284, 0.442], ["Si", 0.0094, 0.5274, 0.448], ["Si", 0.2254, 0.7266, 0.4479], ["Si", 0.526, 0.0323, 0.4442], ["Si", 0.734, 0.2366, 0.4437], ["Si", 0.4835, 0.4822, 0.4468], ["Si", 0.7583, 0.801, 0.4514], ["Si", 0.1173, 0.3842, 0.4023], ["Si", 0.3737, 0.1303, 0.4024], ["Si", 0.1268, 0.8769, 0.4034], ["Si", 0.3764, 0.6292, 0.4043], ["Si", 0.625, 0.3794, 0.4016], ["Si", 0.8658, 0.1313, 0.3953], ["Si", 0.6222, 0.8853, 0.4], ["Si", 0.862, 0.6366, 0.4078], ["Si", 0.0025, 0.2534, 0.3559], ["Si", 0.2512, 0.0008, 0.3577], ["Si", 0.9965, 0.75, 0.3588], ["Si", 0.2512, 0.5029, 0.3574], ["Si", 0.5011, 0.2523, 0.3565], ["Si", 0.7478, 0.9999, 0.3534], ["Si", 0.5, 0.7512, 0.3577], ["Si", 0.7514, 0.5055, 0.3584], ["Si", 0.125, 0.125, 0.312], ["Si", 0.375, 0.375, 0.312], ["Si", 0.125, 0.625, 0.312], ["Si", 0.375, 0.875, 0.312], ["Si", 0.625, 0.125, 0.312], ["Si", 0.875, 0.375, 0.312], ["Si", 0.625, 0.625, 0.312], ["Si", 0.875, 0.875, 0.312], ["Si", 0.0, 0.0, 0.2674], ["Si", 0.25, 0.25, 0.2674], ["Si", 0.0, 0.5, 0.2674], ["Si", 0.25, 0.75, 0.2674], ["Si", 0.5, 0.0, 0.2674], ["Si", 0.75, 0.25, 0.2674], ["Si", 0.5, 0.5, 0.2674], ["Si", 0.75, 0.75, 0.2674], ["Si", 0.125, 0.375, 0.2228], ["Si", 0.375, 0.125, 0.2228], ["Si", 0.125, 0.875, 0.2228], ["Si", 0.375, 0.625, 0.2228], ["Si", 0.625, 0.375, 0.2228], ["Si", 0.875, 0.125, 0.2228], ["Si", 0.625, 0.875, 0.2228], ["Si", 0.875, 0.625, 0.2228], ["Si", 0.0, 0.25, 0.1783], ["Si", 0.25, 0.0, 0.1783], ["Si", 0.0, 0.75, 0.1783], ["Si", 0.25, 0.5, 0.1783], ["Si", 0.5, 0.25, 0.1783], ["Si", 0.75, 0.0, 0.1783], ["Si", 0.5, 0.75, 0.1783], ["Si", 0.75, 0.5, 0.1783], ["Si", 0.125, 0.125, 0.1337], ["Si", 0.375, 0.375, 0.1337], ["Si", 0.125, 0.625, 0.1337], ["Si", 0.375, 0.875, 0.1337], ["Si", 0.625, 0.125, 0.1337], ["Si", 0.875, 0.375, 0.1337], ["Si", 0.625, 0.625, 0.1337], ["Si", 0.875, 0.875, 0.1337], ["Si", 0.9984, 0.9974, 0.0889], ["Si", 0.2599, 0.2434, 0.0886], ["Si", 0.0038, 0.4927, 0.0892], ["Si", 0.2515, 0.7512, 0.0897], ["Si", 0.5043, 0.9929, 0.0877], ["Si", 0.754, 0.2464, 0.0874], ["Si", 0.4996, 0.4969, 0.0891], ["Si", 0.7519, 0.7518, 0.0886], ["Si", 0.1371, 0.3701, 0.045], ["Si", 0.3792, 0.1115, 0.0417], ["Si", 0.1198, 0.8683, 0.0452], ["Si", 0.3774, 0.628, 0.0457], ["Si", 0.619, 0.3657, 0.044], ["Si", 0.8804, 0.1195, 0.0409], ["Si", 0.6323, 0.8739, 0.0399], ["Si", 0.8744, 0.6192, 0.0468], ["Si", 0.0389, 0.2211, 0.0022], ["Si", 0.2274, 0.0026, 0.9999], ["Si", 0.0209, 0.7157, 0.0026], ["Si", 0.2375, 0.5215, 0.0023], ["Si", 0.5252, 0.2157, 0.9977], ["Si", 0.7411, 0.0149, 0.9929], ["Si", 0.5238, 0.7228, 0.9997], ["Si", 0.7252, 0.516, 0.0057], ["O", 0.1205, 0.625, 0.4584], ["O", 0.3805, 0.0449, 0.7131], ["O", 0.2703, 0.9193, 0.9578], ["O", 0.9458, 0.7088, 0.862], ["O", 0.5986, 0.5991, 0.6042], ["O", 0.706, 0.6224, 0.8216], ["O", 0.9911, 0.2961, 0.9589], ["Ta", 0.8436, 0.7407, 0.809], ["O", 0.8393, 0.9919, 0.682], ["O", 0.3897, 0.5861, 0.5614], ["O", 0.5387, 0.9223, 0.8722], ["O", 0.7114, 0.097, 0.8197], ["Ta", 0.1318, 0.7835, 0.748], ["Ta", 0.1544, 0.9807, 0.8499], ["O", 0.1063, 0.3964, 0.8097], ["O", 0.2559, 0.8635, 0.6064], ["O", 0.3946, 0.5096, 0.8023], ["Ta", 0.5894, 0.3182, 0.7222], ["O", 0.5289, 0.3029, 0.6669], ["O", 0.5745, 0.4912, 0.7375], ["O", 0.726, 0.451, 0.5463], ["O", 0.1255, 0.6155, 0.9887], ["Ta", 0.3387, 0.9475, 0.6666], ["O", 0.4718, 0.7703, 0.9514], ["O", 0.2255, 0.1759, 0.766], ["O", 0.7034, 0.8303, 0.7811], ["O", 0.9761, 0.2619, 0.5443], ["O", 0.7608, 0.2997, 0.7127], ["O", 0.7506, 0.435, 0.8766], ["O", 0.6201, 0.6114, 0.9866], ["Ta", 0.013, 0.5834, 0.6074], ["Ta", 0.6293, 0.9453, 0.82], ["Ta", 0.3396, 0.6769, 0.8318], ["O", 0.7037, 0.1565, 0.643], ["Ta", 0.0587, 0.5467, 0.834], ["O", 0.4166, 0.1826, 0.8279], ["O", 0.273, 0.7594, 0.4986], ["Ta", 0.5556, 0.1824, 0.6134], ["O", 0.2549, 0.8382, 0.7058], ["O", 0.4547, 0.8234, 0.5604], ["O", 0.0224, 0.8153, 0.6941], ["O", 0.3801, 0.7167, 0.7713], ["Ta", 0.3034, 0.7273, 0.5578], ["O", 0.0262, 0.9247, 0.8865], ["Ta", 0.8495, 0.1684, 0.685], ["O", 0.6304, 0.1336, 0.4579], ["Ta", 0.888, 0.38, 0.9193], ["O", 0.4859, 0.8653, 0.65], ["O", 0.4275, 0.3128, 0.7621], ["O", 0.9756, 0.9438, 0.6106], ["Ta", 0.3996, 0.891, 0.9146], ["O", 0.8781, 0.8899, 0.459], ["Ta", 0.4313, 0.5835, 0.7321], ["O", 0.5735, 0.1549, 0.7429], ["Ta", 0.1458, 0.4753, 0.6909], ["O", 0.7943, 0.4592, 0.9625], ["O", 0.9651, 0.8071, 0.7729], ["Ta", 0.8788, 0.8318, 0.908], ["O", 0.4941, 0.6879, 0.8601], ["O", 0.9491, 0.2337, 0.6435], ["O", 0.9622, 0.7605, 0.9558], ["O", 0.1582, 0.9954, 0.5383], ["Al", 0.3461, 0.4672, 0.9051], ["O", 0.2539, 0.5626, 0.8707], ["O", 0.2231, 0.2355, 0.4908], ["O", 0.4807, 0.9804, 0.7905], ["Ta", 0.5904, 0.9099, 0.5406], ["Ta", 0.6477, 0.5886, 0.8756], ["O", 0.748, 0.7545, 0.6742], ["Ta", 0.1012, 0.1541, 0.521], ["O", 0.5353, 0.5206, 0.4954], ["O", 0.691, 0.8116, 0.5005], ["O", 0.6777, 0.8442, 0.5937], ["O", 0.6461, 0.1307, 0.9836], ["O", 0.738, 0.6984, 0.9095], ["Ta", 0.1343, 0.996, 0.6018], ["O", 0.9606, 0.4834, 0.4948], ["O", 0.3215, 0.4864, 0.6987], ["O", 0.1347, 0.1149, 0.984], ["O", 0.5028, 0.4708, 0.882], ["Ta", 0.4337, 0.175, 0.8989], ["O", 0.5005, 0.6664, 0.6867], ["O", 0.1609, 0.6783, 0.8081], ["O", 0.2904, 0.8239, 0.8674], ["O", 0.9386, 0.444, 0.5833], ["O", 0.9082, 0.7159, 0.6084], ["Al", 0.0331, 0.3054, 0.6012], ["O", 0.1889, 0.0425, 0.6571], ["O", 0.3073, 0.4813, 0.9584], ["O", 0.0098, 0.5756, 0.6684], ["O", 0.0853, 0.3579, 0.726], ["O", 0.6012, 0.0713, 0.5648], ["Ta", 0.0651, 0.2377, 0.7778], ["O", 0.1796, 0.9109, 0.7935], ["Ta", 0.4608, 0.3587, 0.8264], ["O", 0.929, 0.5755, 0.7966], ["O", 0.7988, 0.2896, 0.4861], ["O", 0.6266, 0.3528, 0.8072], ["O", 0.1363, 0.1748, 0.5872], ["O", 0.8409, 0.2285, 0.8936], ["Ta", 0.7532, 0.2589, 0.84], ["O", 0.0036, 0.4747, 0.8894], ["O", 0.0113, 0.0831, 0.4766], ["O", 0.5206, 0.3302, 0.5775], ["Ta", 0.6076, 0.7446, 0.6387], ["O", 0.466, 0.0388, 0.9374], ["O", 0.3361, 0.3227, 0.8795], ["Ta", 0.5657, 0.4864, 0.5566], ["O", 0.2916, 0.0505, 0.8818], ["O", 0.4541, 0.2662, 0.9534], ["Al", 0.868, 0.3856, 0.5256], ["O", 0.7903, 0.8756, 0.8526], ["O", 0.7954, 0.9492, 0.9473], ["Ta", 0.8954, 0.8438, 0.6571], ["O", 0.0787, 0.1219, 0.8289], ["O", 0.3758, 0.3817, 0.4578], ["O", 0.4933, 0.9666, 0.4909], ["O", 0.1338, 0.4156, 0.63], ["O", 0.15, 0.6198, 0.7303], ["O", 0.5833, 0.229, 0.8784], ["O", 0.422, 0.0908, 0.6287], ["Ta", 0.4061, 0.129, 0.7659], ["O", 0.1515, 0.6535, 0.5796], ["O", 0.8905, 0.2792, 0.8062], ["O", 0.9633, 0.1564, 0.7351]]}, "definitions": "The barrier for holes is the channel's valence edge less the insulator's, and that for electrons is the insulator's conduction edge less the channel's. By our own rule, the glass's valence edge passes over one filled level for every 20 anions, which in oxides usually puts it 0.2 to 0.7 eV under the highest, and with nitrogen can put it further. Its conduction edge passes over up to as many empty levels that are spread over fewer than ten atoms.", "run_times": ["r²SCAN and HSE06 on the channel's crystal in our DFT code (8 atoms): 26 s on 16 vCPUs (Intel Xeon).", "melt, quench and vibrations of the glass with PET-MAD, 6 runs (102 atoms): 797 to 1,451 s each on 4 vCPUs (AMD EPYC, Intel Xeon).", "r²SCAN relaxation of the glass in our DFT code, 6 runs (102 atoms): 92 to 294 s each on 16 vCPUs (AMD EPYC).", "levels of the glass in our DFT code, once with HSE06 and twice with dielectric-dependent PBE0, 6 runs (102 atoms): 207 to 438 s each on 16 vCPUs (AMD EPYC, Intel Xeon).", "melt and quench of the insulator on the channel with PET-MAD, 10 runs (213 atoms): 457 to 1,401 s each on 16 vCPUs (AMD EPYC, Intel Xeon).", "r²SCAN relaxation of the stack in our DFT code, 10 runs (213 atoms): 95 to 152 s each on 16 vCPUs (AMD EPYC, Intel Xeon)."]}